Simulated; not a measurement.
{"formula": "Te17Se12", "space_group": "P1", "property": "refractive index and optical absorption", "method": {"name": "r²SCAN+rVV10 by independent particles, moved to HSE06's gap, without excitons, local fields, phonons or spin–orbit coupling", "program": "dft", "known_error": "In our tests on 54 crystals with direct gaps over 1.2 eV, it missed the refractive index measured below the gap by 3% on average, while Abbe numbers were about a quarter too high, and absorption near the edge was often only half the measured."}, "notes": ["If p, d or f levels of Te form a band edge, spin–orbit coupling mixes them, which can brighten a weak or forbidden transition, though not one that parity forbids, and can shrink the spread between polarisations.", "Coordinates of k are in the reciprocal axes of the conventional cell.", "The remaining notes are on the crystal's structure and ground state.", "Without spin–orbit coupling, a narrow gap in r²SCAN+rVV10 of a compound of Sb, Te, Hg or Tl can be too wide as well as too narrow."], "caution": "Some of these results are doubtful; see the notes after them.", "values": {"refractive_index_at_long_wavelengths": 3.71, "electronic_permittivity": 13.8, "refractive_index_at_589_nm": 4.11, "refractive_index_at_589_nm_by_polarisation": {"at 27° from a": 3.66, "at 45° from b": 4.25, "at 32° from c": 4.39}, "birefringence_at_long_wavelengths": 0.3, "birefringence_at_589_nm": 0.728, "abbe_number": null, "onset_of_direct_absorption_at_1_per_μm_eV": 1.06, "onset_above_band_gap_eV": 0.07, "onset_of_direct_absorption_at_10_per_μm_eV": 1.3, "direct_absorption_at_589_nm_per_μm": 34, "efficiency_of_an_ideal_solar_cell_0.5_μm_thick_by_direct_absorption_percent": 29.3}, "structure": {"cell": {"a": 10.104, "b": 11.269, "c": 11.452, "alpha": 120.46, "beta": 97.65, "gamma": 107.41}, "sites": [["Te", "1a", 0, 0, 0], ["Te", "1a", -0.0047, 0.153, 0.4263], ["Te", "1a", 0.1257, 0.4311, 0.9734], ["Te", "1a", 0.1343, 0.7066, 0.5882], ["Te", "1a", 0.1198, 0.6983, 0.3438], ["Te", "1a", 0.2851, 1.0415, 0.3173], ["Te", "1a", 0.4146, 0.7624, 0.7158], ["Te", "1a", 0.3846, 0.4607, 0.3179], ["Te", "1a", 0.3763, 0.7765, 0.0582], ["Te", "1a", 0.4329, 0.4399, 0.0771], ["Te", "1a", 0.5309, 0.11, 0.9454], ["Te", "1a", 0.5588, 0.6309, 0.9238], ["Te", "1a", 0.5396, 1.0219, 0.6021], ["Te", "1a", 0.6796, 0.5469, 0.4618], ["Te", "1a", 0.6354, 0.2024, 0.509], ["Te", "1a", 0.7936, 0.4969, 0.7742], ["Te", "1a", 0.8077, 1.0284, 0.7023], ["Se", "1a", 0.0603, 0.3884, 0.162], ["Se", "1a", 0.0472, 0.8376, 0.0765], ["Se", "1a", 0.1651, 0.3909, 0.6632], ["Se", "1a", 0.1956, 1.0134, 0.5025], ["Se", "1a", 0.3015, 0.1434, 0.8802], ["Se", "1a", 0.3989, 0.4751, 0.6296], ["Se", "1a", 0.4883, 1.0718, 0.1423], ["Se", "1a", 0.5879, 0.7943, 0.2229], ["Se", "1a", 0.8163, 0.7974, 0.4898], ["Se", "1a", 0.7865, 1.033, 0.0893], ["Se", "1a", 0.8504, 0.424, 0.9423], ["Se", "1a", 0.897, 0.2784, 0.315]], "relaxed_in": "r²SCAN+rVV10", "starting_structure": "a calculated one from the Alexandria database"}, "ground_state": {"method": "r²SCAN+rVV10", "program": "dft", "energy_above_hull_meV_per_atom": 124, "magnetic_order": "none"}, "notes_on_the_results": {"notes": ["Every transition is moved up by 0.32 eV, which makes the least direct gap 1.03 eV, as in HSE06. The band gap in HSE06 is 0.99 eV, and without phonons nothing is absorbed between the two.", "The transition across r²SCAN+rVV10's least direct gap, at a point near k = (0.16, 0.32, −0.33), is weak: its Kane energy 2|p|²/m is 0.15 eV, as a mean over polarisations. The first transition at that point whose mean Kane energy is 1 eV or more lies 1.25 eV higher.", "Some polarisation reaches 1 per μm at 1.03 eV, and at 1.18 eV all of them do, a spread of 0.14 eV. The first polarisation lies at 4° from a and the last at 23° from b, 87° apart.", "Up to 8 eV, the mean ε₂, smoothed by 0.1 eV, has peaks of 16 at 2.8 eV and 5.3 at 7.0 eV.", "Light of 589 nm lies above the direct gap, so the index there is the real part of a complex one, which we haven't tested and which can change fast with the wavelength. The mean index doesn't rise from 656 nm to 486, where it is 4.20 and 3.83, so it has no Abbe number.", "Sunlight (AM1.5G) offers 48.6 mA/cm² above the band gap of 0.99 eV, of which a film 500 nm thick on a mirror, with no reflection at its front, absorbs 45.4. With only the radiative loss of a perfect absorber with that gap, a film's efficiency would be 29.3%.", "Spin–orbit coupling, which is left out, narrows the least direct gap by 0.11 eV, and may move the onsets by as much.", "The onsets share the error of HSE06's gap. In our tests on 27 semiconductors to which it gave under 1 eV, HSE06 missed the measured gap by 0.2 eV on average.", "The remaining notes are on the crystal's structure and ground state.", "The crystal's relaxation moved far from the starting structure."]}, "run_times": {"this_property": ["HSE06 single point with band energies (29 atoms, 4 k-points, bands at 11 k-points): 2.0 min on 32 vCPUs (AMD EPYC).", "r²SCAN+rVV10 single point with independent-particle optics (29 atoms, 36 k-points, 403 bands, k·p interpolation between the k-points): 2.6 min on 16 vCPUs (AMD EPYC).", "r²SCAN+rVV10 single point with independent-particle optics (29 atoms, 36 k-points, 1 k-point for the optics, 48 empty bands): 3.3 min on 16 vCPUs (AMD EPYC).", "Together these used 2.6 vCPU-hours."]}}